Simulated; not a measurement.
{"formula": "Sr5Zn4Ga", "space_group": "P4/mmm", "property": "electric field gradients and quadrupole couplings", "method": {"name": "r²SCAN", "program": "dft", "known_error": "In our tests on 74 crystals, 83 quadrupole couplings of various elements lay typically 10% from the measured ones, and within 25% four times in five, though small ones can be far off."}, "notes": ["The gradients are for atoms at rest. Vzz is the tensor's principal value of largest size. A coupling is the size of eQVzz/h, for the isotope's tabulated quadrupole moment Q (Stone, IAEA, INDC(NDS)-0833, 2021). A site's number counts its element's sites in the structure's order."], "values": {"sites": {"Sr1": {"Vzz_1e21_V_per_m2": -0.62, "asymmetry": 0.0, "isotope": "87Sr", "quadrupole_coupling_size_MHz": 4.56, "highest_NQR_line_MHz": 0.76}, "Sr2": {"Vzz_1e21_V_per_m2": -0.96, "asymmetry": 0.0, "isotope": "87Sr", "quadrupole_coupling_size_MHz": 7.1, "highest_NQR_line_MHz": 1.18}, "Sr3": {"Vzz_1e21_V_per_m2": 0.46, "asymmetry": 0.0, "isotope": "87Sr", "quadrupole_coupling_size_MHz": 3.39, "highest_NQR_line_MHz": 0.565}, "Zn1": {"Vzz_1e21_V_per_m2": 0.11, "asymmetry": 0.0, "isotope": "67Zn", "quadrupole_coupling_size_MHz": 0.337, "highest_NQR_line_MHz": 0.101}, "Zn2": {"Vzz_1e21_V_per_m2": 0.79, "asymmetry": 0.0, "isotope": "67Zn", "quadrupole_coupling_size_MHz": 2.33, "highest_NQR_line_MHz": 0.698}, "Ga": {"Vzz_1e21_V_per_m2": -2.99, "asymmetry": 0.0, "Vzz_axis": "along c", "isotope": "69Ga", "quadrupole_coupling_size_MHz": 12.4, "highest_NQR_line_MHz": 6.18}}}, "structure": {"cell": {"a": 3.875, "c": 19.497}, "sites": [["Sr", "1a", 0, 0, 0], ["Sr", "2g", 0, 0, 0.2005], ["Sr", "2g", 0, 0, 0.4005], ["Zn", "2h", 0.5, 0.5, 0.099], ["Zn", "2h", 0.5, 0.5, 0.3005], ["Ga", "1d", 0.5, 0.5, 0.5]], "relaxed_in": "r²SCAN", "starting_structure": "a calculated one from the Alexandria database"}, "ground_state": {"method": "r²SCAN", "program": "dft", "energy_above_hull_meV_per_atom": 54, "magnetic_order": "none"}, "notes_on_the_results": {"notes": ["By Löwdin's projections, Ga's p orbital along the axis of Vzz holds 0.85 electrons, and the two across it 0.68 each on average. These counts move charge from anions to cations, so they compare only between sites with like neighbours, and to about 0.03 electron. In our tests an imbalance of under 0.2 electron followed the gradient poorly.", "At Sr1, Sr2, Sr3, Zn1 and Zn2, a coarser mesh of k-points may change the gradient by up to a quarter, or by 0.04 × 10²¹ V/m² where it is small."]}, "run_times": {"this_property": ["r²SCAN single point with electric field gradients, 2 runs (10 atoms): 11 s (676 k-points) and 21 s (1,350 k-points) on 16 vCPUs (AMD EPYC).", "r²SCAN single point (10 atoms, 324 k-points): 26 s on 4 vCPUs (AMD EPYC).", "Together these used 10 vCPU-minutes."]}}